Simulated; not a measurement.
{"formula": "C5H6N2OSe", "space_group": "P2_1/c", "property": "relaxed structure and formation energy", "method": {"name": "r²SCAN+rVV10", "program": "dft", "known_error": "On molecular and organic crystals with hydrogen in our tests, none with a Hubbard U, it put 14 formation energies 0.1 eV per atom below their measured enthalpies, and made volumes 5% too small, on average. Its competing phases and elements may have used any of our builds. Put on one zero, their energies agreed within 0.13 meV per atom in nine of ten, but about one magnetic run in fifty ended in another state."}, "notes": ["The hull is built from a list of measured and predicted phases of these elements, in the same method. Most of those were relaxed by a learned potential and then loosely by DFT, which in a few left the potential's cell as it was.", "The formation energy leaves out zero-point energy, which matters with so much hydrogen, and in our tests those of compounds rich in N–H bonds lay 0.06 to 0.19 eV per atom below their measured enthalpies.", "The cohesive energy is relative to free atoms, and not to free molecules.", "An organic compound can lie far above the hull and still keep, since its bonds change only over high barriers.", "The groups are judged by their atoms' distances, and leave out bonds to metals.", "A label such as C1 counts that element's sites, in the structure's order.", "The formation energy is relative to graphite, H₂ molecules, O₂ molecules, N₂ molecules and trigonal Se.", "Our list of phases has no other structure of this formula, so none was compared.", "In a crystal of molecules, the gap in r²SCAN+rVV10 was typically 35 to 45% narrower than by G₀W₀ in our tests."], "values": {"formation_energy_eV_per_atom": -0.221, "energy_above_hull_meV_per_atom": 149, "cohesive_energy_eV_per_atom": 4.73, "band_gap_eV": 2.53, "gap_is_direct": false, "least_direct_gap_eV": 2.71, "density_g_per_cm3": 2.1, "volume_Å3_per_atom": 9.98, "magnetic_order": "none", "covalent_groups_of_non_metals_per_formula_unit": {"C5H6N2OSe": 1}, "dimensions_of_bonding": 0, "is_polar": false, "nearest_neighbours_Å": {"H–N": 1.03, "C–H": 1.08, "C–O": 1.24, "C–N": 1.35, "C–C": 1.36, "C–Se": 1.83}, "neighbours": {"C1": "1 H at 1.08 Å and 2 C at 1.36 and 1.42 Å (C–C–C 120°)", "C2": "2 C at 1.36 and 1.49 Å and 1 N at 1.37 Å", "C3": "2 N at 1.35 Å (116° apart) and 1 Se at 1.83 Å", "C4": "1 O at 1.24 Å, 1 N at 1.39 Å and 1 C at 1.42 Å", "C5": "3 H (2 at 1.09 and 1 at 1.10 Å) and 1 C at 1.49 Å", "H1": "1 N at 1.03 Å, facing 1 Se at 2.46 Å (N–H···Se 163°)", "H2, H3, H4 and H6": "1 C at 1.08 to 1.10 Å", "H5": "1 N at 1.04 Å, facing 1 O at 1.73 Å (N–H···O 160°)", "O": "1 C at 1.24 Å", "N1 and N2": "1 H at 1.03 to 1.04 Å and 2 C at 1.35 to 1.39 Å (C–N–C 124 to 126°)", "Se": "1 C at 1.83 Å"}, "lowest_mixture_of_other_formulas": [{"formula": "NH4CH2O2N", "space_group": "Ibam", "share_of_atoms": 0.367, "formation_energy_eV_per_atom": -0.731, "structure_is_from": "the Materials Project"}, {"formula": "C", "share_of_atoms": 0.293}, {"formula": "(NH4)2Se5", "space_group": "P2_1/c", "share_of_atoms": 0.2, "formation_energy_eV_per_atom": -0.278, "structure_is_by_analogy": true}, {"formula": "NH3", "space_group": "P2_13", "share_of_atoms": 0.107, "formation_energy_eV_per_atom": -0.365, "structure_is_from": "the Materials Project"}, {"formula": "C3H6N6", "space_group": "P2_1/c", "share_of_atoms": 0.033, "formation_energy_eV_per_atom": -0.23}], "energy_above_that_mixture_meV_per_atom": 149}, "measured": ["Measured at 120 K: a = 4.341 Å, b = 14.756 Å, c = 9.690 Å and β = 90.16° (Acta Crystallographica B, 2006; COD 2100552). The relaxed volume is 3.5% smaller. In the measured cell, the relaxed fractional coordinates put every atom but H within 0.04 Å of its measured place, and every H within 0.19 Å. A measured place of H is often rough, above all where it was found with X-rays, which hardly see H and put it too near the atom that it is bonded to.", "Measured: volume 10.35 Å³/atom (120 K, diffraction)."], "structure": {"cell": {"a": 4.256, "b": 14.635, "c": 9.617, "beta": 89.3}, "sites": [["C", "4e", 0.0703, 0.1979, 0.0658], ["C", "4e", 0.1378, 0.6859, 0.5391], ["C", "4e", 0.168, 0.6525, 0.0795], ["C", "4e", 0.1701, 0.2125, 0.6018], ["C", "4e", 0.2501, 0.5948, 0.5847], ["H", "4e", 0.1115, 0.0772, 0.5498], ["H", "4e", 0.1155, 0.5716, 0.6761], ["H", "4e", 0.1605, 0.1407, 0.1242], ["H", "4e", 0.2203, 0.5457, 0.5009], ["H", "4e", 0.4074, 0.7508, 0.1887], ["H", "4e", 0.4957, 0.5974, 0.615], ["O", "4e", 0.3591, 0.192, 0.6937], ["N", "4e", 0.0391, 0.1422, 0.5244], ["N", "4e", 0.2508, 0.7397, 0.1089], ["Se", "4e", 0.33, 0.5552, 0.1738]], "relaxed_in": "r²SCAN+rVV10", "before_relaxation": {"source": "a measured one from the Crystallography Open Database", "space_group": "P2_1/c", "cell": {"a": 4.341, "b": 14.756, "c": 9.69, "beta": 90.16}, "sites": [["C", "4e", 0.0765, 0.1988, 0.0647], ["C", "4e", 0.1301, 0.6866, 0.5396], ["C", "4e", 0.1605, 0.6529, 0.0802], ["C", "4e", 0.1767, 0.2121, 0.6003], ["C", "4e", 0.2429, 0.596, 0.5854], ["H", "4e", 0.1048, 0.0866, 0.5428], ["H", "4e", 0.1223, 0.5757, 0.6648], ["H", "4e", 0.154, 0.1479, 0.1139], ["H", "4e", 0.2201, 0.5525, 0.5097], ["H", "4e", 0.3737, 0.7485, 0.1777], ["H", "4e", 0.4606, 0.6005, 0.6116], ["O", "4e", 0.3644, 0.1925, 0.6914], ["N", "4e", 0.047, 0.1423, 0.523], ["N", "4e", 0.2422, 0.7392, 0.1099], ["Se", "4e", 0.3233, 0.5561, 0.1736]]}}, "notes_on_the_results": {"notes": ["DFT reaches this structure both by itself and after a learned potential has taken the relaxation's first steps. No distortion of lower symmetry was looked for, except any that an order of spins or orbitals brings, so the crystal may be unstable against one.", "The strongest bonds, judged by their lengths, form separate C₅H₆ON₂Se groups, and the shortest contact between those is H–O at 1.73 Å. Between atoms other than H it is O–N at 2.73 Å.", "The relaxed crystal is itself among the listed phases, and the Materials Project or the COD lists a sample in its space group.", "No moments survive from a start with parallel spins.", "The band gap is indirect, from the zone-boundary point k = (0.5, 0, 0) to a point near k = (0.15, 0, 0.35). The least direct gap lies at a point near k = (0.21, 0, 0.17). Here k is in the reciprocal axes of the conventional cell."]}, "run_times": {"relaxation_and_ground_state": ["The learned potential PET-MAD, first guess at the structure, which DFT may not use (60 atoms): 41 s on 4 vCPUs (AMD EPYC).", "r²SCAN+rVV10 single point, 2 runs (60 atoms, 16 k-points, spin-polarised): 15 s each on 16 vCPUs (AMD EPYC).", "r²SCAN+rVV10 relaxation, 5 runs (60 atoms): from 8 s (16 k-points, 2 steps) to 37 s (16 k-points, 13 steps) on 16 vCPUs (AMD EPYC), summing to 96 s.", "r²SCAN+rVV10 single point with band energies, 3 runs (60 atoms, 16 k-points): from 12 s (bands at 20 k-points) to 21 s (bands at 58 k-points) on 16 vCPUs, summing to 53 s.", "Together these used 50 vCPU-minutes."]}}